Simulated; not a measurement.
{"formula": "Ba3Pt3Sn", "space_group": "Cmcm", "property": "plasma frequency and Fermi velocity", "method": {"name": "r²SCAN", "program": "The DFT code and BoltzTraP2 26.3.1", "known_error": "In our tests on 28 metals, its plasma frequencies missed the measured ones by 13% in the median and were mostly too high, most of all in the magnets Fe and FeSn, at 1.7 and 2.6 times the measured."}, "notes": ["BoltzTraP2 interpolated the bands from 96 irreducible k-points. The sums over the Fermi surface are at 300 K, without spin–orbit coupling. The plasma frequency is Drude's, unscreened. All electrons are taken to have one mean free path λ, which isn't calculated. Correlations that make electrons heavier are left out."], "structure": {"cell": {"a": 4.618, "b": 11.592, "c": 14.981}, "sites": [["Ba", "4c", 0, 0.0101, 0.25], ["Ba", "8f", 0, 0.2766, 0.6055], ["Pt", "4c", 0, 0.329, 0.25], ["Pt", "8f", 0, 0.4306, 0.0853], ["Sn", "4a", 0, 0, 0]], "relaxed_in": "r²SCAN", "starting_structure": "a calculated one from the Alexandria database"}, "values": {"plasma_frequency_eV": 2.77, "rms_fermi_velocity_1e5_m_per_s": 3.6, "resistivity_times_mean_free_path_1e-16_ohm_m2": 26.0, "lowest_plasma_frequency_eV": 1.23, "highest_plasma_frequency_eV": 3.44, "resistivity_times_mean_free_path_along_best_axis_1e-16_ohm_m2": 18.1, "resistivity_times_mean_free_path_along_worst_axis_1e-16_ohm_m2": 90.4}, "ground_state": {"method": "r²SCAN", "program": "dft", "energy_above_hull_meV_per_atom": 89, "magnetic_order": "none"}, "notes_on_the_results": {"notes": ["The plasma frequency is 3.44 eV along a, 3.10 along c and 1.23 along b, with a root mean square of 2.77. On their own k-mesh, these sums have 0.65 states per eV and atom at the Fermi level.", "The resistivity times λ is 18.1 × 10⁻¹⁶ Ω m² along a, 20.4 along c and 90.4 along b, with a harmonic mean of 26.0."]}, "run_times": {"this_property": ["r²SCAN single point with band energies, 3 runs (14 atoms, 180 k-points): from 21 s (bands at 50 k-points) to 67 s (bands at 320 k-points) on 16 vCPUs (Intel Xeon), summing to 2.0 min.", "BoltzTraP2, band interpolation and Boltzmann transport, 2 runs (14 atoms): 2 s (7 bands, 50 irreducible k-points) and 2 s (8 bands, 96 irreducible k-points) on 4 vCPUs (AMD EPYC).", "Together these used 33 vCPU-minutes."]}}